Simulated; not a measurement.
{"formula": "Tl4InF5", "space_group": "I4", "property": "electric field gradients and quadrupole couplings", "method": {"name": "r²SCAN", "program": "dft", "known_error": "In our tests on 74 crystals, 83 quadrupole couplings of various elements lay typically 10% from the measured ones, and within 25% four times in five, though small ones can be far off."}, "notes": ["The gradients are for atoms at rest. Vzz is the tensor's principal value of largest size. A coupling is the size of eQVzz/h, for the isotope's tabulated quadrupole moment Q (Stone, IAEA, INDC(NDS)-0833, 2021). A site's number counts its element's sites in the structure's order.", "Spin–orbit coupling is left out, which can move the gradients at and beside Tl and In. In our tests it moved some heavy elements' by next to nothing, and Bi's in Bi₂Se₃ by over half.", "We haven't compared a gradient at Tl with measurement, so the known error doesn't cover it.", "The remaining notes are on the crystal's structure and ground state.", "Without spin–orbit coupling, the gap in r²SCAN of a halide of Tl or Pb is typically about 10% too narrow.", "With spin–orbit coupling a gap in r²SCAN is usually too narrow, so it needn't be nearer the real one than the gap without."], "caution": "Some of these results are doubtful; see the notes after them.", "structure": {"cell": {"a": 8.508, "c": 5.67}, "sites": [["Tl", "8c", 0.0809, 0.2919, 0], ["In", "2a", 0, 0, 0.5546], ["F", "2a", 0, 0, 0.1736], ["F", "8c", 0.1231, 0.2431, 0.4503]], "relaxed_in": "r²SCAN", "starting_structure": "a calculated one from the Alexandria database"}, "values": {"sites": {"Tl": {"Vzz_1e21_V_per_m2": -4.18, "asymmetry": 0.64}, "In": {"Vzz_1e21_V_per_m2": -16.8, "asymmetry": 0.0, "Vzz_axis": "along c (towards a neighbouring F)", "isotope": "115In", "quadrupole_coupling_size_MHz": 314, "highest_NQR_line_MHz": 52.4}, "F1": {"Vzz_1e21_V_per_m2": 3.24, "asymmetry": 0.0}, "F2": {"Vzz_1e21_V_per_m2": -1.97, "asymmetry": 0.93}}}, "ground_state": {"method": "r²SCAN", "program": "dft", "energy_above_hull_meV_per_atom": 83, "magnetic_order": "none"}, "notes_on_the_results": {"notes": ["By Löwdin's projections, In's p orbital along the axis of Vzz holds 0.47 electrons, and the two across it 0.29 each on average. These counts move charge from anions to cations, so they compare only between sites with like neighbours, and to about 0.03 electron. In our tests an imbalance of under 0.2 electron followed the gradient poorly.", "Where the asymmetry is near 1, Vzz's sign and axis say little.", "The remaining notes are on the crystal's structure and ground state.", "The crystal's relaxation moved far from the starting structure."]}, "run_times": {"this_property": ["r²SCAN single point with electric field gradients (10 atoms, 180 k-points): 15 s on 4 vCPUs (Intel Xeon).", "r²SCAN single point (10 atoms, 180 k-points): 18 s on 4 vCPUs (Intel Xeon).", "Together these used 2.2 vCPU-minutes."]}}